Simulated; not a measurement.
{"formula": "Ba2Mg4Sn3Ge", "space_group": "P-4m2", "property": "orbital make-up of the electronic states", "method": {"name": "r²SCAN, with Löwdin's projections of the states", "program": "our DFT code", "known_error": "In our tests on 61 crystals, our DFT code and VASP agreed within 0.05 eV on a centre and 1 point on a share nine times in ten, but another choice of orbitals often changes a share by 10 to 60% of itself, and typically moves a centre by 0.1 eV, or by 0.3 for an early metal's d and 0.7 for a metal's p."}, "notes": ["Our DFT code projects the states on free atoms' orbitals, made orthogonal by Löwdin's method, and our own script averages over energy, so counts and shares are approximate.", "A shell's centre is the mean energy of the middle 80% of its filled states, over all its element's atoms, and its marks are the means around their 10% and 90% points. Its count includes its share of the bonds, so a formally empty shell has one too.", "Energies are from the Fermi level, and states are counted down to −17 eV. A shell may have gaps between its marks, so its centre is a mean and needn't be a level. Weight in a distant band can pull a mark far out, and the centre too.", "Densities of states are of both spins, and are converged to about 5%, except beside narrow peaks and in dips. Those at the Fermi level are averaged over about 0.1 eV, so beside a steep edge they take in its tail.", "The rest of the states lies in shells that aren't named, such as most elements' outer s, or in no orbital, as between the atoms. Most metals' empty p shells aren't projected on, so their neighbours' counts and shares take in part of that weight.", "The empty d shell of Ba is projected on for the shares, and not for the counts.", "The d shell of Ba is wide enough to take in part of the neighbours' states, so its weight at the Fermi level can be too high.", "These states are calculated without spin–orbit coupling, which would split Ba 5p and Sn 5p."], "structure": {"cell": {"a": 4.846, "c": 12.049}, "sites": [["Ba", "2g", 0, 0.5, 0.2581], ["Mg", "1a", 0, 0, 0], ["Mg", "1b", 0.5, 0.5, 0], ["Mg", "2g", 0, 0.5, 0.6263], ["Sn", "1c", 0.5, 0.5, 0.5], ["Sn", "2g", 0, 0.5, 0.8614], ["Ge", "1d", 0, 0, 0.5]], "relaxed_in": "r²SCAN", "starting_structure": "a calculated one from the Alexandria database"}, "values": {"filled_shells": {"Ba 5p": {"electrons_per_atom": 6.0, "centre_eV": -13.78, "lower_mark_eV": -13.8, "upper_mark_eV": -13.7}, "Sn 5s": {"electrons_per_atom": 1.7, "centre_eV": -7.13, "lower_mark_eV": -8.2, "upper_mark_eV": -4.2}, "Sn 5p": {"electrons_per_atom": 4.1, "centre_eV": -1.76, "lower_mark_eV": -3.8, "upper_mark_eV": -0.5}, "Ge 4s": {"electrons_per_atom": 1.8, "centre_eV": -7.97, "lower_mark_eV": -9.3, "upper_mark_eV": -3.8}, "Ge 4p": {"electrons_per_atom": 3.5, "centre_eV": -2.03, "lower_mark_eV": -5.0, "upper_mark_eV": -0.6}}, "states_at_the_fermi_level_per_eV_per_atom": 0.27, "mean_states_per_eV_per_atom_in_ranges_from_the_fermi_level": {"−1.5 to 0 eV": 0.6, "−0.3 to 0 eV": 0.28, "0 to 0.3 eV": 0.22, "0 to 1.5 eV": 0.22}, "shares_at_the_fermi_level_percent": {"Sn 5p": 56, "Ge 4p": 19, "Ba 5d": 13, "Sn 5s": 3, "Ge 4s": 2, "the rest": 6}, "states_at_the_fermi_level_per_eV_per_atom_of_its_element": {"Ba 5d": 0.18, "Sn 5s": 0.023, "Sn 5p": 0.5, "Ge 4s": 0.063, "Ge 4p": 0.5}}, "ground_state": {"method": "r²SCAN", "program": "our DFT code", "energy_above_hull_meV_per_atom": 33, "magnetic_order": "none"}, "notes_on_the_results": {"notes": ["Within 1.5 eV of the Fermi level the density of states, per eV and atom and averaged over about 0.1 eV, is highest (0.86) at −1.25 eV. It stays above half of that from −1.73 to −0.38 eV, which reaches beyond those 1.5 eV. Within 1.5 eV of the Fermi level it is lowest (0.098) at +0.55 eV."]}, "run_times": {"this_property": ["Our DFT code, r²SCAN single point with density of states, 2 runs (10 atoms, 192 k-points, 1,176-point k-mesh for the density of states): 36 to 42 s each on 16 vCPUs (AMD EPYC).", "Of these, the runs added for the analysis of the shells (methods run: r²SCAN) used 9.6 vCPU-minutes.", "Of these, the runs added for the analysis of the Fermi level (methods run: r²SCAN) used 11 vCPU-minutes.", "A calculation may also rest on runs that weren't added for it."]}}